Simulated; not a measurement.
{"material": "amorphous SiO₂/largely crystalline HfO₂ with an oxide layer of 50% Pb and 50% Sr", "family": "dipole layers between amorphous silica and largely crystalline hafnia", "design": {"dopant": "Sr", "codopant": "Pb", "share": 50}, "added_cations_1e14_per_cm2": {"Pb": 3.63, "Sr": 3.63}, "method": "Learned potentials made this structure. NEP89 quenched the two films, and PET-MAD relaxed them, and then, with every mass set to 25 u, melted the middle of the stack at 5000 K, held it at 3200 K for 4.5 ps, cooled it to 1400 K in 9 ps and then to 100 K, and relaxed it. r²SCAN at 500 eV (PAW, Γ point, dipole correction) then relaxed it for up to 12 steps, towards 0.12 eV/Å. Atoms tagged 0 stayed where the potentials put them, and those tagged 2 moved as one body. The undoped stacks' and crystalline oxides' values were calculated beforehand in the DFT code, with the same PAW files. A threshold shift is the vacuum step of a blank, which is the same stack with a layer of HfO₂, less this stack's.", "check_against_measurements": "This method missed its check: for six elements, differences between mean shifts were 0.32 V off, where 0.25 was allowed and predicting no change gives 0.44. That supports a large change's direction, and not its size. The other quantities are unchecked. No measured shift was compared for Pb. Measured with Sr alone, in other stacks: the most negative of five caps of unknown dose (Kirsch et al., Applied Physics Letters, 2008), whose shifts were 0.25 to 0.6 V in size (Sivasubramani et al., VLSI Symposium 2007).", "limits": "There is no silicon channel, gate metal or fixed charge, and the layer was put at the interface by hand. The potentials have no explicit long-range electrostatics. PET-MAD's energies favour large dipoles more than r²SCAN's do, so it probably exaggerates differences between layers. The slab's free faces can set its gap. The melt's height is fixed by an assumed volume for each oxide, which the added thickness mostly repeats.", "note": "This is one small glass. Its step scatters from glass to glass by 0.6 to 1.2 V, depending on the layer, so only the mean of many is a prediction. A state's shares are as the DFT code divides it among the atoms, and another division would give other shares.", "zero_of_the_shifts": "The blank only adds HfO₂ to HfO₂, which should shift nothing, yet its vacuum step lies 0.26 ± 0.05 V from that of the stack with no layer, for an unknown cause. So the zero of these shifts is unsure by about that much, and those from the blank were mostly more negative than the measured ones.", "threshold_shift_of_all_cells_V": {"mean": -1.064, "standard_error": 0.081, "cells": 126, "mean_from_the_stack_with_no_layer": -0.791}, "r2SCAN": {"vacuum_step_hafnia_less_silica_eV": -1.126, "slab_gap_eV": 3.866, "highest_filled_state_shares": {"Si": 0.0, "O": 0.94, "Hf": 0.03, "Sr": 0.01, "Pb": 0.02}, "lowest_empty_state_shares": {"Si": 0.01, "O": 0.41, "Hf": 0.09, "Sr": 0.08, "Pb": 0.41}, "threshold_shift_V": -0.347, "largest_force_left_eV_per_angstrom": 0.115, "dopants": {"Pb": {"effective_coordination_number": 3.35, "oxygen_bond_angstrom": 2.321, "share_of_its_oxygens_on_Si": 0.36, "share_of_its_oxygens_on_Hf": 0.64}, "Sr": {"effective_coordination_number": 5.31, "oxygen_bond_angstrom": 2.514, "share_of_its_oxygens_on_Si": 0.52, "share_of_its_oxygens_on_Hf": 0.57}}, "Si_O_Si_bridges": 43, "oxygens_on_one_Si": 10, "O_O_bonds": 0}, "structure_from_the_learned_potentials": {"cell_angstrom": [10.5, 10.5, 29.0], "elements": "Si Si O O O O O Si O O Si O O O Si O O O Si O O Si Si O O O O Si O O O O Si O Si O Si O Si O O O O O Si O Si Si Si O O Si Si O O O O O O Si O O O O O Si O Si Si O Si O O O O Hf O Hf Hf Hf O O O O O O Hf Hf Hf O O O Hf Hf Hf O O O O O Hf O O O O Hf Hf O O Hf O Hf O O O Hf Hf O O O Hf Hf O O Hf O Hf Hf O Hf O Hf O O O O O O O O O O O O O Sr O O Pb O O Sr Sr O O Sr Pb Pb O Pb", "tags": "0001110101000000110010010001101100011110110111111000000001011011000101102221221221121121121221121121222211112222121212121211112221221111111122221111111111111111", "positions_angstrom": [[7.484, 8.54, 6.01], [7.099, 0.85, 5.999], [1.597, 6.34, 5.668], [2.606, 8.894, 10.055], [5.595, 3.86, 11.691], [5.825, 8.692, 11.58], [4.735, 9.194, 8.677], [1.64, 7.929, 10.904], [6.748, 2.186, 5.132], [10.282, 0.598, 10.954], [2.865, 2.581, 6.135], [6.34, 3.605, 7.243], [8.898, 7.745, 6.057], [1.711, 3.65, 5.698], [1.023, 4.974, 6.309], [5.766, 0.5, 6.898], [8.299, 9.986, 16.46], [8.181, 3.716, 11.216], [5.43, 6.338, 5.774], [4.28, 2.982, 5.495], [8.289, 9.414, 11.261], [6.027, 9.98, 8.149], [9.657, 0.68, 7.829], [9.931, 4.829, 12.759], [5.428, 6.012, 7.389], [2.886, 7.628, 7.625], [1.308, 4.886, 7.911], [4.453, 2.841, 11.21], [1.658, 6.522, 10.07], [9.919, 5.189, 6.118], [6.668, 10.487, 9.562], [7.159, 5.989, 12.056], [6.574, 5.019, 8.025], [10.076, 2.051, 8.623], [5.82, 3.424, 5.702], [0.284, 3.069, 11.03], [6.697, 9.936, 11.11], [4.14, 1.953, 12.527], [1.758, 7.144, 16.3], [6.456, 7.503, 5.344], [6.438, 0.687, 12.116], [9.943, 5.284, 10.027], [7.07, 8.876, 7.558], [1.86, 7.884, 12.474], [6.862, 4.704, 11.15], [6.48, 4.949, 9.6], [9.736, 4.255, 11.29], [5.428, 1.205, 13.322], [9.62, 9.731, 10.415], [3.097, 2.569, 7.734], [2.08, 8.963, 5.538], [1.762, 10.338, 6.369], [2.645, 7.499, 6.02], [8.332, 1.097, 7.018], [2.472, 10.2, 7.813], [7.482, 9.965, 5.198], [10.321, 6.966, 8.068], [1.905, 1.464, 9.747], [4.007, 6.961, 5.331], [0.604, 5.885, 9.029], [8.196, 2.206, 16.493], [2.395, 1.121, 5.614], [9.432, 9.939, 8.833], [4.6, 1.825, 9.886], [0.201, 0.15, 6.698], [9.241, 6.435, 6.947], [7.943, 5.784, 7.638], [0.378, 1.815, 10.061], [3.154, 8.936, 8.546], [0.065, 8.454, 10.711], [3.159, 2.381, 9.313], [5.884, 4.93, 5.046], [5.587, 4.198, 21.938], [5.589, 7.699, 21.931], [8.114, 0.705, 22.132], [0.16, 7.779, 19.692], [8.112, 7.703, 22.129], [4.33, 0.698, 23.515], [5.376, 0.506, 19.864], [9.58, 4.201, 23.527], [2.86, 7.696, 22.122], [8.124, 7.811, 14.356], [3.196, 3.615, 10.442], [0.34, 0.712, 21.934], [4.451, 6.26, 19.112], [1.573, 5.984, 20.258], [4.332, 4.197, 23.52], [9.882, 1.017, 16.427], [2.462, 2.443, 18.279], [5.62, 2.451, 23.895], [6.628, 0.652, 18.325], [0.336, 4.199, 21.944], [9.58, 7.702, 23.516], [8.027, 9.523, 18.49], [10.426, 4.181, 19.832], [3.181, 2.444, 23.95], [1.442, 9.496, 20.171], [1.562, 7.419, 18.005], [0.372, 9.453, 23.878], [9.437, 9.384, 20.012], [1.749, 9.449, 22.411], [0.338, 7.698, 21.933], [2.864, 0.702, 22.124], [3.182, 9.447, 23.936], [1.473, 2.338, 20.237], [0.113, 0.705, 19.878], [2.634, 5.607, 18.574], [0.118, 2.424, 15.216], [8.431, 5.957, 23.948], [9.584, 0.703, 23.518], [5.591, 0.709, 21.936], [1.745, 2.449, 22.424], [1.065, 0.94, 17.904], [5.62, 9.45, 23.882], [6.695, 8.019, 18.178], [6.996, 5.951, 22.42], [7.932, 2.466, 18.577], [8.112, 4.202, 22.141], [9.15, 4.003, 18.285], [3.182, 5.952, 23.946], [5.631, 7.733, 19.808], [6.999, 9.453, 22.419], [1.244, 4.136, 18.27], [9.485, 8.101, 17.826], [9.363, 8.454, 15.742], [3.966, 1.165, 18.621], [4.329, 7.696, 23.51], [1.744, 5.946, 22.423], [8.433, 9.452, 23.947], [5.519, 4.338, 19.756], [0.371, 5.954, 23.894], [6.996, 2.453, 22.426], [3.662, 3.878, 19.186], [9.358, 2.443, 20.206], [6.822, 9.492, 20.325], [3.083, 2.622, 16.401], [4.774, 0.108, 14.313], [9.555, 6.084, 19.751], [4.351, 9.253, 19.698], [0.093, 9.946, 15.265], [8.433, 2.451, 23.954], [5.62, 5.95, 23.887], [0.372, 2.448, 23.897], [2.861, 4.198, 22.138], [6.272, 2.29, 14.162], [5.504, 1.685, 16.335], [6.422, 3.857, 18.081], [6.734, 5.923, 20.27], [2.358, 9.7, 13.956], [2.65, 8.393, 15.789], [0.351, 7.018, 15.532], [2.769, 9.587, 17.994], [9.4, 7.118, 12.506], [6.47, 2.473, 20.258], [2.584, 5.752, 16.472], [8.467, 3.253, 14.218], [1.936, 3.697, 14.883], [8.093, 5.942, 17.913], [9.194, 0.793, 18.405], [5.964, 7.502, 13.397]]}, "structure_after_r2SCAN": {"cell_angstrom": [10.5, 10.5, 29.0], "elements": "Si Si O O O O O Si O O Si O O O Si O O O Si O O Si Si O O O O Si O O O O Si O Si O Si O Si O O O O O Si O Si Si Si O O Si Si O O O O O O Si O O O O O Si O Si Si O Si O O O O Hf O Hf Hf Hf O O O O O O Hf Hf Hf O O O Hf Hf Hf O O O O O Hf O O O O Hf Hf O O Hf O Hf O O O Hf Hf O O O Hf Hf O O Hf O Hf Hf O Hf O Hf O O O O O O O O O O O O O Sr O O Pb O O Sr Sr O O Sr Pb Pb O Pb", "tags": "0001110101000000110010010001101100011110110111111000000001011011000101102221221221121121121221121121222211112222121212121211112221221111111122221111111111111111", "positions_angstrom": [[7.484, 8.54, 6.01], [7.099, 0.85, 5.999], [1.597, 6.34, 5.668], [2.583, 8.886, 10.047], [5.628, 3.726, 11.658], [5.841, 8.524, 11.348], [4.735, 9.194, 8.677], [1.616, 7.917, 10.888], [6.748, 2.186, 5.132], [10.29, 0.578, 10.946], [2.865, 2.581, 6.135], [6.34, 3.605, 7.243], [8.898, 7.745, 6.057], [1.711, 3.65, 5.698], [1.023, 4.974, 6.309], [5.766, 0.5, 6.898], [7.802, 10.144, 16.212], [8.191, 3.637, 11.136], [5.43, 6.338, 5.774], [4.28, 2.982, 5.495], [8.274, 9.428, 11.264], [6.027, 9.98, 8.149], [9.657, 0.68, 7.829], [9.878, 4.821, 12.718], [5.428, 6.012, 7.389], [2.886, 7.628, 7.625], [1.308, 4.886, 7.911], [4.436, 2.787, 11.16], [1.639, 6.505, 10.072], [9.919, 5.189, 6.118], [6.682, 10.496, 9.545], [7.154, 5.831, 12.115], [6.574, 5.019, 8.025], [10.076, 2.051, 8.623], [5.82, 3.424, 5.702], [0.306, 3.061, 11.029], [6.666, 9.848, 11.055], [3.996, 1.872, 12.408], [1.32, 7.299, 16.022], [6.456, 7.503, 5.344], [6.268, 0.506, 12.114], [9.929, 5.243, 9.988], [7.07, 8.876, 7.558], [1.837, 7.867, 12.456], [6.866, 4.615, 11.119], [6.467, 4.943, 9.599], [9.724, 4.224, 11.256], [5.218, 1.078, 13.242], [9.604, 9.721, 10.41], [3.097, 2.569, 7.734], [2.08, 8.963, 5.538], [1.762, 10.338, 6.369], [2.645, 7.499, 6.02], [8.332, 1.097, 7.018], [2.472, 10.2, 7.813], [7.482, 9.965, 5.198], [10.321, 6.966, 8.068], [1.903, 1.443, 9.743], [4.007, 6.961, 5.331], [0.592, 5.874, 9.022], [7.725, 2.379, 16.3], [2.395, 1.121, 5.614], [9.424, 9.936, 8.828], [4.594, 1.783, 9.834], [0.201, 0.15, 6.698], [9.241, 6.435, 6.947], [7.943, 5.784, 7.638], [0.38, 1.803, 10.06], [3.154, 8.936, 8.546], [0.038, 8.434, 10.706], [3.152, 2.354, 9.294], [5.884, 4.93, 5.046], [5.041, 4.35, 21.677], [5.044, 7.85, 21.671], [7.569, 0.857, 21.872], [-0.369, 7.921, 19.435], [7.566, 7.855, 21.868], [3.785, 0.85, 23.255], [4.86, 0.657, 19.611], [9.034, 4.353, 23.267], [2.315, 7.847, 21.862], [7.79, 7.891, 14.139], [3.213, 3.606, 10.392], [-0.206, 0.863, 21.673], [3.916, 6.415, 18.863], [1.038, 6.144, 19.985], [3.786, 4.348, 23.26], [9.407, 1.183, 16.202], [1.941, 2.606, 18.013], [5.075, 2.602, 23.634], [6.113, 0.799, 18.076], [-0.21, 4.35, 21.684], [9.035, 7.853, 23.256], [7.502, 9.677, 18.24], [9.913, 4.341, 19.575], [2.635, 2.596, 23.689], [0.918, 9.646, 19.912], [1.041, 7.571, 17.708], [-0.174, 9.605, 23.618], [8.909, 9.522, 19.763], [1.203, 9.601, 22.15], [-0.207, 7.849, 21.673], [2.319, 0.853, 21.864], [2.636, 9.598, 23.676], [0.949, 2.497, 19.983], [-0.404, 0.853, 19.629], [2.104, 5.761, 18.306], [-0.359, 2.61, 15.023], [7.885, 6.108, 23.688], [9.038, 0.854, 23.258], [5.046, 0.86, 21.675], [1.199, 2.6, 22.163], [0.547, 1.104, 17.663], [5.074, 9.601, 23.622], [6.182, 8.163, 17.924], [6.451, 6.103, 22.16], [7.431, 2.615, 18.349], [7.566, 4.354, 21.88], [8.615, 4.179, 18.051], [2.636, 6.103, 23.686], [5.097, 7.881, 19.546], [6.453, 9.605, 22.159], [0.716, 4.289, 17.998], [8.971, 8.224, 17.58], [8.921, 8.649, 15.55], [3.442, 1.338, 18.401], [3.784, 7.848, 23.25], [1.198, 6.098, 22.162], [7.888, 9.604, 23.686], [4.978, 4.487, 19.498], [-0.175, 6.105, 23.634], [6.451, 2.604, 22.165], [3.128, 4.045, 18.913], [8.839, 2.6, 19.964], [6.298, 9.641, 20.068], [2.588, 2.728, 16.15], [4.455, 0.008, 14.185], [9.013, 6.244, 19.503], [3.837, 9.408, 19.418], [-0.327, 10.115, 15.117], [7.887, 2.603, 23.694], [5.074, 6.102, 23.627], [-0.173, 2.6, 23.637], [2.315, 4.349, 21.878], [6.009, 2.192, 14.068], [4.999, 1.901, 16.173], [5.874, 3.979, 17.831], [6.203, 6.068, 19.999], [2.161, 9.827, 13.754], [2.267, 8.532, 15.587], [-0.065, 7.217, 15.195], [2.236, 9.756, 17.756], [9.432, 7.122, 12.601], [5.941, 2.622, 20.012], [2.093, 5.882, 16.203], [8.015, 3.491, 14.111], [1.464, 3.808, 14.582], [7.534, 6.099, 17.661], [8.677, 0.935, 18.175], [5.777, 7.409, 13.203]]}, "run_times": ["melt and quench of 2 cells with the learned potential PET-MAD, 64 runs (160 atoms): 3,573 to 6,079 s each on 4 vCPUs (AMD EPYC, Intel Xeon).", "r²SCAN relaxation, 128 runs (160 atoms): 104 to 586 s each on 16 vCPUs (AMD EPYC, Intel Xeon).", "HSE06 single point, 4 runs (160 atoms): 405 to 635 s each on 16 vCPUs (AMD EPYC)."]}